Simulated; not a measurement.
{"material": "amorphous Si₀.₈Hf₀.₂O₁.₇₁N₀.₁₉ on 4H-SiC", "family": "amorphous insulators on GaN and silicon carbide", "design": {"channel": "4H-SiC", "host": "Si", "guest": "Hf", "share": 0.2, "nitrogen": 0.1}, "what": "one cell of amorphous Si₀.₈Hf₀.₂O₁.₇₁N₀.₁₉", "formula": "Hf8N8O68Si32", "method": "Quenched from the melt with the learned potential PET-MAD, which also gave the vibrations, and relaxed with its cell in r²SCAN (our DFT code). The gap with vibrations is from one snapshot, so its difference from the gap at rest is noisy. A gap is at Γ. It passes over one filled level for every 20 anions, and up to as many empty ones that are spread over fewer than ten atoms. The optical permittivity is from r²SCAN in VASP.", "check_against_measurements": {"summary": "Barriers for holes were compared with 18 photoemission values from three groups, mostly of simple oxides on GaN. A change of insulator within one group's values was 0.63 eV off, against 1.03 eV for predicting no change, but among the metal oxides alone it was hardly better than predicting no change. Barriers for electrons failed the same check (1.6 eV off, no better than no change), and oxynitrides, the interface's own dipole and the other properties are unchecked.", "properties": {"barrier for holes": {"bar": "missed, with an error in a change of 0.63 eV, where 0.5 was allowed and predicting no change gives 1.03", "least_change_taken_as_resolved": "0.65 eV"}}, "failed": {"barrier for electrons": "an error in a change of 1.63 eV, against a bar of 0.50 and 1.60 for predicting no change"}}, "known_limit": "Against 12 measured cases on GaN and SiC, ten of this method's conduction edges were within about 0.8 eV, as often high as low. MgO's was about 3 eV too low, and that of an oxide of Al and Ti 1.5 eV too high. So a change in the barrier for electrons between insulators was no better than predicting none.", "caveats": ["By our own rule, a cell is partly crystallised if its cations' strongest Bragg peak is over half a perfect crystal's. Glassy ones have 0.15 to 0.4 of it, and some lie between.", "The hybrid's gaps of these glasses can miss those of real films by about 2 eV either way. Silica's is 9.9 eV against a measured 8.9 (Afanas'ev and Stesmans, 2000), and MgO's barriers on GaN are 2.3 eV for holes and 0.1 for electrons, against a measured 1.2 and 2.8 (Supardan and colleagues, 2019)."], "quench_ps": 13.8, "partly_crystallised": false, "density_g_cm3": 3.228, "optical_permittivity_zz": 2.473, "gap_ev": {"r2scan": 5.564, "hse06": 6.666, "dielectric_dependent_pbe0": 8.572, "dielectric_dependent_pbe0_with_vibrations": 8.846}, "cations": {"Hf": {"anions_around": 5.25, "median_bond_angstrom": 2.016}, "Si": {"anions_around": 4.0, "median_bond_angstrom": 1.626}}, "largest_force_left_ev_angstrom": 0.032, "structure_from_learned_potential": {"lattice_angstrom": [[12.19, 0.0, 0.0], [0.0, 12.19, 0.0], [0.0, 0.0, 12.19]], "sites_fractional": [["O", 0.3463, 0.6133, 0.1475], ["N", 0.2747, 0.4855, 0.9681], ["O", 0.0201, 0.5635, 0.5789], ["O", 0.0313, 0.1305, 0.2603], ["Si", 0.1375, 0.4398, 0.2473], ["O", 0.5806, 0.3061, 0.0073], ["O", 0.4798, 0.4427, 0.1429], ["Si", 0.95, 0.0736, 0.1728], ["Si", 0.9299, 0.5298, 0.8886], ["Si", 0.5117, 0.0312, 0.3087], ["O", 0.134, 0.8047, 0.6499], ["Hf", 0.7882, 0.8493, 0.6669], ["Si", 0.3245, 0.6093, 0.0154], ["O", 0.4301, 0.7959, 0.8273], ["Si", 0.9167, 0.9754, 0.4762], ["O", 0.9167, 0.5504, 0.3568], ["Si", 0.7999, 0.5588, 0.4229], ["Si", 0.7643, 0.5867, 0.0606], ["Si", 0.2588, 0.3741, 0.0492], ["Si", 0.1497, 0.5497, 0.5869], ["O", 0.8155, 0.5365, 0.554], ["O", 0.5672, 0.318, 0.3927], ["O", 0.4546, 0.9701, 0.7028], ["O", 0.9203, 0.8525, 0.4234], ["Si", 0.193, 0.3454, 0.4666], ["Si", 0.2324, 0.7162, 0.6281], ["O", 0.4101, 0.5113, 0.3368], ["N", 0.9225, 0.738, 0.2319], ["O", 0.7071, 0.7014, 0.0838], ["O", 0.2198, 0.1702, 0.1805], ["O", 0.0836, 0.7938, 0.8594], ["Hf", 0.0243, 0.2762, 0.9185], ["O", 0.6621, 0.849, 0.5614], ["O", 0.9484, 0.1724, 0.8142], ["O", 0.0571, 0.7554, 0.0688], ["N", 0.4743, 0.0471, 0.1729], ["Si", 0.1231, 0.8731, 0.7629], ["Si", 0.7634, 0.1164, 0.3202], ["N", 0.2512, 0.9327, 0.7847], ["O", 0.4218, 0.1038, 0.3754], ["O", 0.6349, 0.0822, 0.3191], ["O", 0.8747, 0.9668, 0.6008], ["O", 0.1637, 0.4403, 0.3778], ["O", 0.4429, 0.6356, 0.9638], ["O", 0.0011, 0.1624, 0.0736], ["Si", 0.4987, 0.6835, 0.8536], ["O", 0.6717, 0.4941, 0.0469], ["O", 0.6309, 0.9412, 0.0309], ["O", 0.866, 0.8386, 0.0229], ["O", 0.8755, 0.7143, 0.66], ["N", 0.2632, 0.4185, 0.1835], ["O", 0.2412, 0.0876, 0.4976], ["Si", 0.2571, 0.0545, 0.8546], ["Si", 0.9526, 0.8208, 0.119], ["O", 0.1203, 0.3548, 0.8156], ["O", 0.21, 0.6478, 0.5134], ["Si", 0.0935, 0.2153, 0.171], ["N", 0.3222, 0.2925, 0.4556], ["O", 0.0485, 0.59, 0.9179], ["O", 0.5467, 0.1701, 0.7642], ["O", 0.344, 0.7883, 0.6352], ["Hf", 0.4912, 0.275, 0.8778], ["Si", 0.3785, 0.4991, 0.2089], ["O", 0.981, 0.9463, 0.1588], ["Hf", 0.3457, 0.1325, 0.0905], ["O", 0.3773, 0.3891, 0.7744], ["O", 0.4913, 0.1124, 0.9745], ["O", 0.1445, 0.3023, 0.038], ["N", 0.2095, 0.5992, 0.7082], ["O", 0.5746, 0.3951, 0.8009], ["O", 0.6235, 0.7137, 0.8693], ["O", 0.0622, 0.3334, 0.2239], ["O", 0.4763, 0.5911, 0.7588], ["O", 0.8321, 0.5999, 0.9442], ["Si", 0.9447, 0.5962, 0.2343], ["Si", 0.4872, 0.4618, 0.7291], ["Si", 0.372, 0.8714, 0.737], ["Si", 0.3532, 0.1564, 0.4762], ["O", 0.8209, 0.0933, 0.1999], ["O", 0.0864, 0.1407, 0.6442], ["Hf", 0.7176, 0.8164, 0.9616], ["Si", 0.8417, 0.7846, 0.3372], ["O", 0.8321, 0.0546, 0.4128], ["Hf", 0.449, 0.4036, 0.4511], ["O", 0.5122, 0.9054, 0.351], ["Si", 0.9041, 0.5871, 0.6402], ["O", 0.6625, 0.3463, 0.2014], ["O", 0.1405, 0.1199, 0.8513], ["O", 0.3477, 0.1348, 0.7949], ["Hf", 0.2328, 0.4645, 0.8062], ["Si", 0.5471, 0.0321, 0.0592], ["O", 0.8569, 0.5444, 0.1484], ["Si", 0.1038, 0.7068, 0.9557], ["O", 0.9109, 0.5248, 0.7574], ["N", 0.7528, 0.6871, 0.3952], ["O", 0.4286, 0.1488, 0.5859], ["O", 0.2348, 0.6974, 0.9738], ["O", 0.7205, 0.4616, 0.3785], ["O", 0.9323, 0.4053, 0.9356], ["O", 0.1037, 0.2476, 0.4654], ["Si", 0.1142, 0.1242, 0.5158], ["O", 0.7445, 0.8755, 0.3108], ["O", 0.7689, 0.2458, 0.3516], ["O", 0.2811, 0.0358, 0.9834], ["Si", 0.4495, 0.103, 0.7079], ["Si", 0.6826, 0.3439, 0.3316], ["Hf", 0.6353, 0.8145, 0.4109], ["O", 0.0373, 0.0296, 0.4687], ["O", 0.4888, 0.455, 0.5973], ["O", 0.1895, 0.4221, 0.5785], ["Si", 0.5984, 0.3987, 0.0984], ["O", 0.0693, 0.5494, 0.2111], ["O", 0.0291, 0.966, 0.7567], ["O", 0.3537, 0.2812, 0.0118], ["O", 0.7597, 0.8823, 0.8168], ["Si", 0.0409, 0.0977, 0.7596]]}, "structure_after_r2scan": {"lattice_angstrom": [[12.28, 0.132, 0.106], [0.132, 12.05, 0.06], [0.106, 0.06, 12.262]], "sites_fractional": [["O", 0.3359, 0.6142, 0.1467], ["N", 0.2704, 0.4845, 0.9714], ["O", 0.0218, 0.5627, 0.5782], ["O", 0.034, 0.1256, 0.2575], ["Si", 0.1374, 0.4379, 0.248], ["O", 0.578, 0.3061, 0.0079], ["O", 0.4781, 0.4477, 0.1399], ["Si", 0.9516, 0.0745, 0.1716], ["Si", 0.9279, 0.5309, 0.8867], ["Si", 0.5184, 0.0332, 0.3074], ["O", 0.1328, 0.8105, 0.6494], ["Hf", 0.7887, 0.85, 0.6639], ["Si", 0.319, 0.6086, 0.0151], ["O", 0.4262, 0.7959, 0.8298], ["Si", 0.9219, 0.9767, 0.4757], ["O", 0.9166, 0.5418, 0.3525], ["Si", 0.8028, 0.5551, 0.423], ["Si", 0.7647, 0.5843, 0.0616], ["Si", 0.2576, 0.3712, 0.0516], ["Si", 0.1507, 0.5513, 0.5871], ["O", 0.8209, 0.5255, 0.552], ["O", 0.5662, 0.3224, 0.3986], ["O", 0.4499, 0.9685, 0.7025], ["O", 0.9285, 0.8536, 0.4212], ["Si", 0.193, 0.3464, 0.4653], ["Si", 0.2302, 0.7184, 0.6284], ["O", 0.4036, 0.511, 0.3346], ["N", 0.9225, 0.7364, 0.2319], ["O", 0.7056, 0.6996, 0.0874], ["O", 0.2216, 0.1659, 0.1797], ["O", 0.0775, 0.7946, 0.8566], ["Hf", 0.0244, 0.2767, 0.9221], ["O", 0.6637, 0.8546, 0.562], ["O", 0.9498, 0.1822, 0.8134], ["O", 0.0548, 0.7511, 0.0663], ["N", 0.4828, 0.0494, 0.1722], ["Si", 0.1203, 0.8768, 0.763], ["Si", 0.7661, 0.1192, 0.3212], ["N", 0.2471, 0.9333, 0.7861], ["O", 0.4267, 0.1044, 0.3753], ["O", 0.639, 0.0853, 0.3199], ["O", 0.8775, 0.9662, 0.5992], ["O", 0.1614, 0.4429, 0.3774], ["O", 0.4379, 0.6315, 0.9646], ["O", 0.0023, 0.1644, 0.0736], ["Si", 0.4964, 0.6828, 0.8569], ["O", 0.6761, 0.4896, 0.0482], ["O", 0.639, 0.9412, 0.0274], ["O", 0.8649, 0.8365, 0.0237], ["O", 0.8703, 0.7099, 0.6526], ["N", 0.2636, 0.4139, 0.185], ["O", 0.2445, 0.0852, 0.4963], ["Si", 0.2552, 0.0551, 0.8563], ["Si", 0.951, 0.819, 0.1182], ["O", 0.1228, 0.3559, 0.8211], ["O", 0.2103, 0.651, 0.5142], ["Si", 0.0956, 0.2137, 0.17], ["N", 0.322, 0.2923, 0.4517], ["O", 0.0462, 0.5889, 0.9134], ["O", 0.5425, 0.1675, 0.7621], ["O", 0.3416, 0.7868, 0.6384], ["Hf", 0.492, 0.2738, 0.8781], ["Si", 0.3741, 0.4988, 0.2075], ["O", 0.9798, 0.9452, 0.1546], ["Hf", 0.3477, 0.1284, 0.0909], ["O", 0.3768, 0.392, 0.7807], ["O", 0.4934, 0.1094, 0.9716], ["O", 0.144, 0.3011, 0.0417], ["N", 0.2065, 0.5999, 0.7071], ["O", 0.5739, 0.392, 0.7961], ["O", 0.6187, 0.7129, 0.8759], ["O", 0.0641, 0.3307, 0.2282], ["O", 0.4781, 0.5929, 0.76], ["O", 0.8296, 0.6037, 0.9429], ["Si", 0.9441, 0.5929, 0.2318], ["Si", 0.4846, 0.4624, 0.7294], ["Si", 0.368, 0.8706, 0.7386], ["Si", 0.3548, 0.1551, 0.4752], ["O", 0.8239, 0.0984, 0.2006], ["O", 0.0937, 0.143, 0.6459], ["Hf", 0.7208, 0.8112, 0.9599], ["Si", 0.8478, 0.7857, 0.3411], ["O", 0.8381, 0.0575, 0.4115], ["Hf", 0.4439, 0.4059, 0.4523], ["O", 0.5196, 0.906, 0.3491], ["Si", 0.9037, 0.5816, 0.637], ["O", 0.6554, 0.3457, 0.2047], ["O", 0.1381, 0.122, 0.8545], ["O", 0.3437, 0.1357, 0.7944], ["Hf", 0.2301, 0.4675, 0.8112], ["Si", 0.5531, 0.0318, 0.0571], ["O", 0.8601, 0.5426, 0.145], ["Si", 0.1001, 0.706, 0.9516], ["O", 0.9099, 0.5232, 0.7567], ["N", 0.7619, 0.6885, 0.4009], ["O", 0.4264, 0.1494, 0.5854], ["O", 0.2309, 0.6963, 0.9654], ["O", 0.7169, 0.4666, 0.3768], ["O", 0.9306, 0.407, 0.9385], ["O", 0.1053, 0.2487, 0.4656], ["Si", 0.1183, 0.1241, 0.5173], ["O", 0.7499, 0.8785, 0.3168], ["O", 0.7686, 0.2496, 0.3532], ["O", 0.2833, 0.0361, 0.983], ["Si", 0.4459, 0.1031, 0.7073], ["Si", 0.6797, 0.3473, 0.3333], ["Hf", 0.6401, 0.8153, 0.4138], ["O", 0.0412, 0.0309, 0.4723], ["O", 0.4794, 0.4574, 0.598], ["O", 0.192, 0.4225, 0.5765], ["Si", 0.5968, 0.3982, 0.0987], ["O", 0.0694, 0.548, 0.2073], ["O", 0.0265, 0.9722, 0.7589], ["O", 0.3532, 0.2781, 0.0118], ["O", 0.7618, 0.8763, 0.8147], ["Si", 0.0423, 0.1041, 0.7604]]}, "run_times": ["r²SCAN and HSE06 on the channel's crystal in our DFT code (8 atoms): 8 s on 16 vCPUs (Intel Xeon).", "melt, quench and vibrations of the glass with PET-MAD, 6 runs (116 atoms): 3,209 to 3,481 s each on 4 vCPUs (AMD EPYC).", "r²SCAN relaxation of the glass in our DFT code, 6 runs (116 atoms): 228 to 942 s each on 16 vCPUs (AMD EPYC, Intel Xeon).", "levels of the glass in our DFT code, once with HSE06 and twice with dielectric-dependent PBE0, 6 runs (116 atoms): 462 to 1,252 s each on 16 vCPUs (AMD EPYC, Intel Xeon).", "melt and quench of the insulator on the channel with PET-MAD, 10 runs (281 atoms): 629 to 1,725 s each on 16 vCPUs (AMD EPYC, Intel Xeon).", "r²SCAN relaxation of the stack in our DFT code, 10 runs (377 atoms): 152 to 531 s each on 16 vCPUs (AMD EPYC, Intel Xeon)."]}